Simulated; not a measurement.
{"formula": "TiFeCoSn", "space_group": "F-43m", "property": "Bader charges", "method": {"name": "r²SCAN, with Bader's analysis of the density", "program": "our DFT code", "known_error": "In our tests on over 100 crystals, our DFT code's and VASP's mean charges of an element differed by 0.01 e in the median, and by about 0.3 e at most, in perchlorates, where our DFT code's match a calculation with all the electrons."}, "notes": ["A Bader charge is not an oxidation state: in a salt it's usually smaller, and in an alloy it also counts how the atoms share the space.", "Our own script averages the atoms' charges, and gives any maximum of the density on a bond between two like atoms of a non-metal or metalloid to those atoms.", "Electrons between the atoms, as in an electride, count as an atom's unless the density has a maximum there.", "The values leave out spin–orbit coupling.", "The remaining notes are on the crystal's structure and ground state.", "r²SCAN puts the magnetic metals Cr, Fe and Co too low in energy beside many of their compounds, so one that has been made can seem unstable, most of all where that element is among its competing phases.", "r²SCAN can give a metal moments that are too large, or that the real one lacks, and can choose the wrong order."], "caution": "The crystal's structure or ground state is in some doubt; see the notes after the results.", "values": {"mean_charges_e": {"Ti": 1.29, "Fe": -0.53, "Co": -0.62, "Sn": -0.14}, "mean_basin_volumes_Å3": {"Ti": 10.0, "Fe": 14.1, "Co": 14.1, "Sn": 17.9}}, "structure": {"cell": {"a": 6.079}, "sites": [["Ti", "4a", 0, 0, 0], ["Fe", "4c", 0.25, 0.25, 0.25], ["Co", "4d", 0.75, 0.75, 0.75], ["Sn", "4b", 0.5, 0.5, 0.5]], "relaxed_in": "r²SCAN", "starting_structure": "a calculated one from the Open Quantum Materials Database"}, "ground_state": {"method": "r²SCAN", "program": "our DFT code", "energy_above_hull_meV_per_atom": 57, "magnetic_order": "antiferromagnetic"}, "notes_on_the_results": {"notes": ["The remaining notes are on the crystal's structure and ground state.", "In its magnetic order, a distortion strains the crystal by up to 2.3%, which is averaged out in the structure that is given."]}, "run_times": {"this_property": ["Our DFT code, r²SCAN single point with Bader charges (8 atoms, 768 k-points, spin-polarised): 2.8 min on 4 vCPUs (AMD EPYC)."]}}